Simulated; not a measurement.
{"material": "β-AlIn₀.₅Ga₀.₅O₃/β-Al₀.₂₅In₀.₂₅Ga₁.₅O₃ on β-AlIn₀.₅Ga₀.₅O₃(−201)", "family": "junctions of β-Ga₂O₃'s alloys", "design": {"substrate": "beta-AlIn0.5Ga0.5O3", "face": "-201", "first": "beta-AlIn0.5Ga0.5O3", "second": "beta-Al0.25In0.25Ga1.5O3"}, "junction": "β-AlIn₀.₅Ga₀.₅O₃/β-Al₀.₂₅In₀.₂₅Ga₁.₅O₃ on β-AlIn₀.₅Ga₀.₅O₃(−201)", "structure": "β-gallia", "substrate": "β-AlIn₀.₅Ga₀.₅O₃", "face": "(−201)", "method": {"program": "dft", "version": "0.2.0 for most permittivities and relaxations of superlattices", "settings": "PAW at 520 eV. Each layer is relaxed in r²SCAN as a strained bulk crystal. Its band edges are those of a dielectric-dependent hybrid, which is PBE0 with its share of exact exchange set once to the inverse of the layer's electronic permittivity in r²SCAN. r²SCAN adds the shifts from a finer k-mesh and from spin–orbit coupling. The potentials at the atoms of an r²SCAN superlattice line up the two layers, whose middles are held while the interfaces relax, and the barriers are the mean of its two interfaces'."}, "check_against_measurements": {"summary": "The barrier for electrons was compared with 10 measured junctions of β-(Al,Ga)₂O₃ on β-Ga₂O₃ (Bhuiyan et al., 2020, 2021 and 2023; Wakabayashi et al., 2018), each a valence offset from photoemission plus measured gaps, with up to 52% Al, which was rounded to eighths. Its mean error was 0.07 eV in a value and 0.12 eV in a change between two junctions, but nine of the ten come from one laboratory and are uncertain by 0.15 to 0.2 eV, and four are on (100), which isn't offered here since its calculated value depends by up to 0.2 eV on where the alloy's cell is cut. The barrier for holes, on which the type of alignment rests, failed its check, and the face's effect, alloys with In or more Al, other substrates and the gaps are unchecked.", "properties": {"barrier for electrons": {"bar": "met", "least_change_taken_as_resolved": "0.2 eV"}}, "failed": {"barrier for holes": "an error in a change of 0.133 eV, against a bar of 0.06 and 0.125 for predicting no change"}}, "warnings": "An alloy is one small ordered cell, the interfaces are undoped, and the atoms don't vibrate. Whether a layer could be grown, or would relax its strain, separate or take another structure, is untested.", "definitions": "The barrier for electrons is the second layer's conduction edge less the first's, and that for holes is the first's valence edge less the second's. Of the four methods, the last is the result, and the only one that the check against measurements speaks of. The substrate only sets the lattice in the plane. Strain is positive under tension, against a lattice that in an alloy is interpolated linearly between calculated ones.", "barriers_from_the_first_layer_into_the_second_eV": {"r²SCAN": {"electrons": -0.258, "holes": 0.223}, "HSE06": {"electrons": -0.197, "holes": 0.205}, "dielectric-dependent hybrid": {"electrons": -0.262, "holes": 0.057}, "that hybrid with spin–orbit coupling": {"electrons": -0.262, "holes": 0.057}}, "calculated_alignment": "between straddling and staggered, as one barrier is under 0.1 eV", "layers": [{"material": "β-AlIn₀.₅Ga₀.₅O₃", "is_an_ordered_model_of_an_alloy": true, "strains_along_the_cell_vectors_in_the_plane_percent": [0.0, 0.0], "principal_strains_in_the_plane_percent": [0.0, 0.0], "strain_along_the_growth_percent": 0.2, "mean_bonds_A": {"In–O": 2.136, "Al–O": 1.977, "Al–O in tetrahedra": 1.792, "Ga–O in tetrahedra": 1.834}, "electronic_permittivity_r2scan": 3.44, "share_of_exact_exchange": 0.291, "orbitals_of_the_edges_r2scan": {"valence": {"O 2p": 0.969, "Al 3p": 0.018}, "conduction": {"O 2s": 0.265, "O 2p": 0.129, "In 5s": 0.237, "In 5p": 0.021, "Al 3s": 0.104, "Al 3p": 0.01, "Ga 4s": 0.231}}, "gap_eV": {"r²SCAN": 2.926, "HSE06": 4.001, "dielectric-dependent hybrid": 5.139, "that hybrid with spin–orbit coupling": 5.141}, "structure_before_relaxing_A": {"symbols": ["O", "O", "O", "O", "O", "O", "O", "O", "O", "O", "O", "O", "In", "Al", "In", "Al", "Al", "Ga", "Al", "Ga"], "cell": [[14.979664, 0.0, 0.0], [0.0, 3.068, 0.0], [3.441288, 0.0, 4.692366]], "positions": [[3.338241, 0.0, 1.018243], [10.828073, 1.534, 1.018243], [13.265103, 0.0, 1.032321], [5.775271, 1.534, 1.032321], [8.341855, 0.0, 1.243477], [15.831686, 1.534, 1.243477], [10.079097, 0.0, 3.448889], [2.589265, 1.534, 3.448889], [5.155849, 0.0, 3.660045], [12.645681, 1.534, 3.660045], [15.08271, 0.0, 3.674123], [7.592879, 1.534, 3.674123], [5.113733, 0.0, 0.028154], [12.603565, 1.534, 0.028154], [13.307218, 0.0, 4.664212], [5.817386, 1.534, 4.664212], [14.95639, 0.0, 1.806561], [7.466558, 1.534, 1.806561], [3.464562, 0.0, 2.885805], [10.954394, 1.534, 2.885805]]}, "structure_after_relaxing_A": {"symbols": ["O", "O", "O", "O", "O", "O", "O", "O", "O", "O", "O", "O", "In", "Al", "In", "Al", "Al", "Ga", "Al", "Ga"], "cell": [[14.979664, 0.0, 0.0], [0.0, 3.068, 0.0], [3.46712, 0.0, 4.701822]], "positions": [[3.122833, -0.0, 1.126587], [11.129963, 1.534, 0.996058], [13.47308, 0.0, 0.896803], [5.738081, 1.534, 1.187698], [8.282079, -0.0, 1.329178], [15.773069, 1.534, 1.268121], [10.164705, 0.0, 3.372644], [2.673715, 1.534, 3.433701], [4.973703, -0.0, 3.805019], [12.708703, 1.534, 3.514124], [15.323951, 0.0, 3.575235], [7.316821, 1.534, 3.705764], [4.995197, -0.0, 0.012228], [12.808947, 1.534, -0.041365], [13.451586, 0.0, 4.689594], [5.637837, 1.534, 4.743187], [15.036113, -0.0, 1.775245], [7.403753, 1.534, 1.857806], [3.410671, 0.0, 2.926577], [11.04303, 1.534, 2.844016]]}}, {"material": "β-Al₀.₂₅In₀.₂₅Ga₁.₅O₃", "is_an_ordered_model_of_an_alloy": true, "strains_along_the_cell_vectors_in_the_plane_percent": [0.35, -0.07], "principal_strains_in_the_plane_percent": [-0.07, 0.35], "strain_along_the_growth_percent": -0.15, "mean_bonds_A": {"In–O": 2.14, "Al–O": 1.954, "Ga–O": 2.011, "Ga–O in tetrahedra": 1.848}, "electronic_permittivity_r2scan": 3.71, "share_of_exact_exchange": 0.27, "orbitals_of_the_edges_r2scan": {"valence": {"O 2p": 0.985, "Ga 3d": 0.011}, "conduction": {"O 2s": 0.302, "O 2p": 0.036, "In 5s": 0.123, "Al 3s": 0.038, "Ga 4s": 0.486, "Ga 4p": 0.013}}, "gap_eV": {"r²SCAN": 2.891, "HSE06": 4.009, "dielectric-dependent hybrid": 4.934, "that hybrid with spin–orbit coupling": 4.935}, "structure_before_relaxing_A": {"symbols": ["O", "O", "O", "O", "O", "O", "O", "O", "O", "O", "O", "O", "In", "Al", "Ga", "Ga", "Ga", "Ga", "Ga", "Ga"], "cell": [[14.979664, 0.0, 0.0], [0.0, 3.068, 0.0], [3.445213, 0.0, 4.706844]], "positions": [[3.339093, 0.0, 1.021385], [10.828925, 1.534, 1.021385], [13.265966, 0.0, 1.035506], [5.776134, 1.534, 1.035506], [8.342895, 0.0, 1.247314], [15.832727, 1.534, 1.247314], [10.081982, 0.0, 3.459531], [2.59215, 1.534, 3.459531], [5.158911, 0.0, 3.671339], [12.648743, 1.534, 3.671339], [15.085784, 0.0, 3.685459], [7.595952, 1.534, 3.685459], [5.113757, 0.0, 0.028241], [12.603589, 1.534, 0.028241], [13.31112, 0.0, 4.678603], [5.821288, 1.534, 4.678603], [14.957901, 0.0, 1.812135], [7.468069, 1.534, 1.812135], [3.466976, 0.0, 2.894709], [10.956808, 1.534, 2.894709]]}, "structure_after_relaxing_A": {"symbols": ["O", "O", "O", "O", "O", "O", "O", "O", "O", "O", "O", "O", "In", "Al", "Ga", "Ga", "Ga", "Ga", "Ga", "Ga"], "cell": [[14.979664, 0.0, 0.0], [0.0, 3.068, 0.0], [3.477164, 0.0, 4.704003]], "positions": [[3.186283, -0.0, 1.064559], [10.958424, 1.534, 0.974324], [13.247701, 0.0, 0.966526], [5.890852, 1.534, 1.16226], [8.468823, 0.0, 1.248294], [15.738107, 1.534, 1.262], [10.295771, 0.0, 3.389793], [2.512271, 1.534, 3.510161], [5.02001, -0.0, 3.718957], [12.775452, 1.534, 3.673199], [15.155441, 0.0, 3.689152], [7.49195, 1.534, 3.637506], [5.117538, 0.0, -0.000101], [12.604839, 1.534, -0.003236], [13.43336, 0.0, 4.686105], [5.701691, 1.534, 4.697414], [14.887604, -0.0, 1.821752], [7.585952, 1.534, 1.781075], [3.351167, -0.0, 2.929661], [11.145041, 1.534, 2.830632]]}}], "superlattice": {"thicknesses_A": {"β-Al₀.₂₅In₀.₂₅Ga₁.₅O₃": 14.1, "β-AlIn₀.₅Ga₀.₅O₃": 14.1}, "atoms_held": [1, 4, 7, 10, 13, 16, 19, 22, 25, 28, 31, 34, 37, 40, 43, 46, 49, 52, 55, 58, 61, 64, 67, 70, 73, 76, 79, 82, 85, 88, 91, 94, 97, 100, 103, 106, 109, 112, 115, 118], "structure_before_relaxing_A": {"symbols": ["O", "O", "O", "O", "O", "O", "O", "O", "O", "O", "O", "O", "O", "O", "O", "O", "O", "O", "O", "O", "O", "O", "O", "O", "O", "O", "O", "O", "O", "O", "O", "O", "O", "O", "O", "O", "In", "In", "In", "Al", "Al", "Al", "Ga", "Ga", "Ga", "Ga", "Ga", "Ga", "Ga", "Ga", "Ga", "Ga", "Ga", "Ga", "Ga", "Ga", "Ga", "Ga", "Ga", "Ga", "O", "O", "O", "O", "O", "O", "O", "O", "O", "O", "O", "O", "O", "O", "O", "O", "O", "O", "O", "O", "O", "O", "O", "O", "O", "O", "O", "O", "O", "O", "O", "O", "O", "O", "O", "O", "In", "In", "In", "Al", "Al", "Al", "In", "In", "In", "Al", "Al", "Al", "Al", "Al", "Al", "Ga", "Ga", "Ga", "Al", "Al", "Al", "Ga", "Ga", "Ga"], "cell": [[14.979664, 0.0, 0.0], [0.0, 3.068, 0.0], [5.853188, 0.0, 28.217475]], "positions": [[3.186283, 0.0, 1.064559], [6.663447, 0.0, 5.768562], [10.140611, 0.0, 10.472565], [10.958424, 1.534, 0.974324], [14.435588, 1.534, 5.678327], [2.933088, 1.534, 10.38233], [13.247701, 0.0, 0.966526], [1.745201, 0.0, 5.670529], [5.222365, 0.0, 10.374532], [5.890852, 1.534, 1.16226], [9.368016, 1.534, 5.866263], [12.84518, 1.534, 10.570266], [8.468823, 0.0, 1.248294], [11.945987, 0.0, 5.952297], [15.423151, 0.0, 10.6563], [0.758443, 1.534, 1.262], [4.235607, 1.534, 5.966003], [7.712771, 1.534, 10.670006], [10.295771, 0.0, 3.389793], [13.772935, 0.0, 8.093796], [17.250099, 0.0, 12.797799], [2.512271, 1.534, 3.510161], [5.989435, 1.534, 8.214164], [9.466599, 1.534, 12.918167], [5.02001, 0.0, 3.718957], [8.497174, 0.0, 8.42296], [11.974338, 0.0, 13.126963], [12.775452, 1.534, 3.673199], [16.252616, 1.534, 8.377202], [4.750116, 1.534, 13.081205], [15.155441, 0.0, 3.689152], [3.652941, 0.0, 8.393155], [7.130105, 0.0, 13.097158], [7.49195, 1.534, 3.637506], [10.969114, 1.534, 8.341509], [14.446278, 1.534, 13.045512], [10.970726, 0.0, 28.217374], [8.594702, 0.0, 4.703902], [12.071866, 0.0, 9.407905], [18.458027, 1.534, 28.214239], [1.102339, 1.534, 4.700767], [4.579503, 1.534, 9.40477], [13.43336, 0.0, 4.686105], [16.910524, 0.0, 9.390108], [5.408024, 0.0, 14.094111], [5.701691, 1.534, 4.697414], [9.178855, 1.534, 9.401417], [12.656019, 1.534, 14.10542], [14.887604, 0.0, 1.821752], [3.385104, 0.0, 6.525755], [6.862268, 0.0, 11.229758], [7.585952, 1.534, 1.781075], [11.063116, 1.534, 6.485078], [14.54028, 1.534, 11.189081], [3.351167, 0.0, 2.929661], [6.828331, 0.0, 7.633664], [10.305495, 0.0, 12.337667], [11.145041, 1.534, 2.830632], [14.622205, 1.534, 7.534635], [3.119705, 1.534, 12.238638], [13.554325, 0.0, 15.238596], [17.021445, 0.0, 19.940418], [5.508901, 0.0, 24.64224], [6.581791, 1.534, 15.108067], [10.048911, 1.534, 19.809889], [13.516031, 1.534, 24.511711], [8.924908, 0.0, 15.008812], [12.392028, 0.0, 19.710634], [15.859148, 0.0, 24.412456], [16.169573, 1.534, 15.299707], [4.657029, 1.534, 20.001529], [8.124149, 1.534, 24.703351], [3.733907, 0.0, 15.441187], [7.201027, 0.0, 20.143009], [10.668147, 0.0, 24.844831], [11.224897, 1.534, 15.38013], [14.692017, 1.534, 20.081952], [18.159137, 1.534, 24.783774], [5.616533, 0.0, 17.484653], [9.083653, 0.0, 22.186475], [12.550773, 0.0, 26.888297], [13.105207, 1.534, 17.54571], [16.572327, 1.534, 22.247532], [20.039447, 1.534, 26.949354], [15.405195, 0.0, 17.917028], [18.872315, 0.0, 22.61885], [7.359771, 0.0, 27.320672], [8.160531, 1.534, 17.626133], [11.627651, 1.534, 22.327955], [15.094771, 1.534, 27.029777], [10.775779, 0.0, 17.687244], [14.242899, 0.0, 22.389066], [17.710019, 0.0, 27.090888], [17.748313, 1.534, 17.817773], [6.235769, 1.534, 22.519595], [9.702889, 1.534, 27.221417], [15.426689, 0.0, 14.124237], [3.914145, 0.0, 18.826059], [7.381265, 0.0, 23.527881], [8.260775, 1.534, 14.070644], [11.727895, 1.534, 18.772466], [15.195015, 1.534, 23.474288], [8.903414, 0.0, 18.801603], [12.370534, 0.0, 23.503425], [15.837654, 0.0, 28.205247], [16.069329, 1.534, 18.855196], [19.536449, 1.534, 23.557018], [2.170717, 1.534, 0.041365], [10.487941, 0.0, 15.887254], [13.955061, 0.0, 20.589076], [17.422181, 0.0, 25.290898], [17.835245, 1.534, 15.969815], [6.322701, 1.534, 20.671637], [9.789821, 1.534, 25.373459], [13.842163, 0.0, 17.038586], [17.309283, 0.0, 21.740408], [5.796739, 0.0, 26.44223], [6.494858, 1.534, 16.956025], [9.961978, 1.534, 21.657847], [13.429098, 1.534, 26.359669]]}, "structure_after_relaxing_A": {"symbols": ["O", "O", "O", "O", "O", "O", "O", "O", "O", "O", "O", "O", "O", "O", "O", "O", "O", "O", "O", "O", "O", "O", "O", "O", "O", "O", "O", "O", "O", "O", "O", "O", "O", "O", "O", "O", "In", "In", "In", "Al", "Al", "Al", "Ga", "Ga", "Ga", "Ga", "Ga", "Ga", "Ga", "Ga", "Ga", "Ga", "Ga", "Ga", "Ga", "Ga", "Ga", "Ga", "Ga", "Ga", "O", "O", "O", "O", "O", "O", "O", "O", "O", "O", "O", "O", "O", "O", "O", "O", "O", "O", "O", "O", "O", "O", "O", "O", "O", "O", "O", "O", "O", "O", "O", "O", "O", "O", "O", "O", "In", "In", "In", "Al", "Al", "Al", "In", "In", "In", "Al", "Al", "Al", "Al", "Al", "Al", "Ga", "Ga", "Ga", "Al", "Al", "Al", "Ga", "Ga", "Ga"], "cell": [[14.979664, 0.0, 0.0], [0.0, 3.068, 0.0], [5.853188, 0.0, 28.217475]], "positions": [[3.101631, -0.0, 1.053971], [6.663447, 0.0, 5.768562], [10.148712, 0.0, 10.474119], [11.140062, 1.534, 0.996237], [14.435588, 1.534, 5.678327], [2.934184, 1.534, 10.386059], [13.371811, 0.0, 0.881032], [1.745201, 0.0, 5.670529], [5.231862, -0.0, 10.383338], [5.75775, 1.534, 1.170321], [9.368016, 1.534, 5.866263], [12.845736, 1.534, 10.574295], [8.290981, -0.0, 1.304965], [11.945987, 0.0, 5.952297], [15.421149, -0.0, 10.66064], [0.828831, 1.534, 1.256623], [4.235607, 1.534, 5.966003], [7.713316, 1.534, 10.668191], [10.280666, 0.0, 3.341295], [13.772935, 0.0, 8.093796], [17.245155, -0.0, 12.806886], [2.517275, 1.534, 3.520475], [5.989435, 1.534, 8.214164], [9.477349, 1.534, 12.899216], [5.015958, 0.0, 3.709351], [8.497174, 0.0, 8.42296], [11.985871, -0.0, 13.170991], [12.791343, 1.534, 3.691853], [16.252616, 1.534, 8.377202], [4.741906, 1.534, 13.091538], [15.162202, 0.0, 3.683857], [3.652941, 0.0, 8.393155], [7.144384, -0.0, 13.118419], [7.46026, 1.534, 3.678915], [10.969114, 1.534, 8.341509], [14.440922, 1.534, 13.057082], [10.864354, -0.0, 28.216398], [8.594702, 0.0, 4.703902], [12.070234, -0.0, 9.414081], [18.611012, 1.534, 28.125597], [1.102339, 1.534, 4.700767], [4.588557, 1.534, 9.416413], [13.450491, -0.0, 4.698837], [16.910524, 0.0, 9.390108], [5.415916, 0.0, 14.088507], [5.688558, 1.534, 4.710517], [9.178855, 1.534, 9.401417], [12.661283, 1.534, 14.163918], [14.961255, 0.0, 1.806837], [3.385104, 0.0, 6.525755], [6.876934, -0.0, 11.250874], [7.427118, 1.534, 1.83922], [11.063116, 1.534, 6.485078], [14.538234, 1.534, 11.201019], [3.341774, 0.0, 2.91145], [6.828331, 0.0, 7.633664], [10.327123, 0.0, 12.34749], [11.179567, 1.534, 2.853927], [14.622205, 1.534, 7.534635], [3.113085, 1.534, 12.244256], [13.64239, 0.0, 15.246227], [17.021445, 0.0, 19.940418], [5.501633, 0.0, 24.63792], [6.412328, 1.534, 15.087045], [10.048911, 1.534, 19.809889], [13.518189, 1.534, 24.506926], [8.81787, -0.0, 15.07491], [12.392028, 0.0, 19.710634], [15.849775, 0.0, 24.402948], [16.297215, 1.534, 15.286044], [4.657029, 1.534, 20.001529], [8.12229, 1.534, 24.697067], [3.904196, 0.0, 15.383723], [7.201027, 0.0, 20.143009], [10.66975, 0.0, 24.835731], [11.155456, 1.534, 15.3883], [14.692017, 1.534, 20.081952], [18.15427, 1.534, 24.780826], [5.630045, -0.0, 17.533501], [9.083653, 0.0, 22.186475], [12.563268, 0.0, 26.875012], [13.103947, 1.534, 17.536228], [16.572327, 1.534, 22.247532], [20.029686, 1.534, 26.953252], [15.412644, -0.0, 17.926139], [18.872315, 0.0, 22.61885], [7.353355, 0.0, 27.281531], [8.140765, 1.534, 17.608128], [11.627651, 1.534, 22.327955], [15.112569, 1.534, 27.025875], [10.766433, -0.0, 17.693673], [14.242899, 0.0, 22.389066], [17.696414, 0.0, 27.071025], [17.781817, 1.534, 17.775971], [6.235769, 1.534, 22.519595], [9.7114, 1.534, 27.203278], [15.535909, 0.0, 14.1146], [3.914145, 0.0, 18.826059], [7.381787, 0.0, 23.519952], [8.117163, 1.534, 14.153446], [11.727895, 1.534, 18.772466], [15.186615, 1.534, 23.462832], [8.885752, 0.0, 18.792557], [12.370534, 0.0, 23.503425], [15.835146, -0.0, 28.22111], [16.081076, 1.534, 18.846755], [19.536449, 1.534, 23.557018], [2.168939, 1.534, -0.009125], [10.417072, -0.0, 15.905004], [13.955061, 0.0, 20.589076], [17.407635, 0.0, 25.271731], [17.984672, 1.534, 15.914087], [6.322701, 1.534, 20.671637], [9.791716, 1.534, 25.356349], [13.857533, -0.0, 17.053715], [17.309283, 0.0, 21.740408], [5.783645, 0.0, 26.429189], [6.459172, 1.534, 16.937286], [9.961978, 1.534, 21.657847], [13.446898, 1.534, 26.354305]]}}, "run_times": ["r²SCAN relaxation of a strained layer in the DFT code, 2 runs (20 atoms): 29 to 149 s each on 16 vCPUs (AMD EPYC).", "r²SCAN bands and permittivity of a strained layer in the DFT code, 2 runs (20 atoms): 56 to 70 s each on 16 vCPUs (AMD EPYC).", "r²SCAN, HSE06, dielectric-dependent hybrid and spin–orbit levels of a strained layer in the DFT code, 2 runs (20 atoms): 49 to 142 s each on 16 vCPUs (AMD EPYC, Intel Xeon).", "r²SCAN relaxation of the superlattice (120 atoms): 226 s on 16 vCPUs (AMD EPYC)."]}